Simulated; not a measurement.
{"formula": "Hf2Ga3Al3", "space_group": "Pmmm", "property": "plasma frequency and Fermi velocity", "method": {"name": "r²SCAN", "program": "The DFT code and BoltzTraP2 26.3.1", "known_error": "In our tests on 28 metals, its plasma frequencies missed the measured ones by 13% in the median and were mostly too high, most of all in the magnets Fe and FeSn, at 1.7 and 2.6 times the measured."}, "notes": ["BoltzTraP2 interpolated the bands from 661 irreducible k-points. The sums over the Fermi surface are at 300 K, without spin–orbit coupling. The plasma frequency is Drude's, unscreened. All electrons are taken to have one mean free path λ, which isn't calculated. Correlations that make electrons heavier are left out."], "values": {"plasma_frequency_eV": 6.75, "rms_fermi_velocity_1e5_m_per_s": 8.49, "resistivity_times_mean_free_path_1e-16_ohm_m2": 9.98, "lowest_plasma_frequency_eV": 6.52, "highest_plasma_frequency_eV": 7.12, "resistivity_times_mean_free_path_along_best_axis_1e-16_ohm_m2": 9.24, "resistivity_times_mean_free_path_along_worst_axis_1e-16_ohm_m2": 10.4}, "structure": {"cell": {"a": 4.007, "b": 4.059, "c": 8.202}, "sites": [["Hf", "2q", 0, 0, 0.2439], ["Ga", "1b", 0.5, 0, 0], ["Ga", "2t", 0.5, 0.5, 0.2599], ["Al", "1d", 0.5, 0, 0.5], ["Al", "1e", 0, 0.5, 0], ["Al", "1g", 0, 0.5, 0.5]], "relaxed_in": "r²SCAN", "starting_structure": "a calculated one from the Alexandria database"}, "ground_state": {"method": "r²SCAN", "program": "dft", "energy_above_hull_meV_per_atom": 63, "magnetic_order": "none"}, "notes_on_the_results": {"notes": ["The plasma frequency is 7.12 eV along c, 6.59 along a and 6.52 along b, with a root mean square of 6.75. On their own k-mesh, these sums have 0.40 states per eV and atom at the Fermi level.", "The resistivity times λ is 9.24 × 10⁻¹⁶ Ω m² along c, 10.4 along b and 10.4 along a, with a harmonic mean of 9.98."]}, "run_times": {"this_property": ["r²SCAN single point with band energies (8 atoms, 320 k-points, bands at 107 k-points): 15 s on 4 vCPUs (AMD EPYC).", "r²SCAN single point with band energies, 4 runs (8 atoms, 320 k-points): from 9 s (bands at 270 k-points) to 14 s (bands at 661 k-points) on 16 vCPUs (AMD EPYC), summing to 45 s.", "BoltzTraP2, band interpolation and Boltzmann transport, 3 runs (8 atoms, 5 bands): from 14 s (270 irreducible k-points) to 17 s (107 irreducible k-points) on 4 vCPUs (Intel Xeon), summing to 46 s.", "Together these used 16 vCPU-minutes."]}}